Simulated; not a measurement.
{"material": "amorphous Si₆₇Al₃₃ oxynitride with 39% N", "nominal_atomic_percent": {"Al": 13.01, "N": 23.62, "O": 36.94, "Si": 26.42}, "how_its_cells_were_made": "The learned potential PET-MAD-S 1.6 cooled 6 melts of about 100 atoms (starting temperature 3700 to 4200 K) at 82 to 91 K/ps, with its pressure corrected to DFT's, to 45% of their starting temperature, and then to 300 K in a few ps. VASP, in r²SCAN+rVV10 without spin, then relaxed each glass's atoms and volume at 0 K. Springs kept the hot anions from pairing. So fast a quench leaves more disorder than a real glass has, and the composition may really crystallise or unmix.", "cell": "Number 6 of 6. One cell's values scatter about the glass's.", "atoms_in_the_cell": {"Al": 13, "N": 25, "O": 38, "Si": 28}, "structure": {"method": "A learned potential's quench, last relaxed in r²SCAN+rVV10 by our DFT code.", "cubic_cell_side_angstrom": 10.586, "positions_angstrom": {"Al": [[1.42, 10.4, 5.08], [1.39, 2.81, 5.48], [5.01, 8.73, 8.31], [1.0, 4.92, 0.16], [1.91, 7.73, 3.73], [1.84, 3.17, 2.85], [10.38, 9.51, 3.0], [4.38, 8.31, 2.93], [8.12, 5.03, 3.62], [9.66, 1.41, 3.6], [10.47, 4.19, 7.83], [9.64, 9.45, 8.87], [7.14, 8.22, 3.13]], "N": [[8.48, 9.43, 10.37], [4.23, 10.09, 2.45], [7.7, 6.77, 0.29], [10.12, 10.5, 4.63], [9.97, 0.33, 1.73], [3.15, 5.36, 7.31], [7.16, 4.06, 4.82], [3.22, 9.07, 8.72], [7.41, 4.71, 1.99], [4.88, 7.59, 6.79], [9.44, 10.53, 7.37], [4.98, 5.7, 0.87], [5.86, 8.26, 1.68], [8.49, 8.01, 8.25], [5.87, 4.92, 7.42], [6.01, 2.32, 8.98], [9.78, 4.61, 0.34], [4.94, 10.32, 5.74], [5.07, 2.38, 4.65], [7.26, 4.22, 9.97], [1.66, 9.68, 3.31], [2.04, 10.45, 0.6], [9.76, 2.75, 8.7], [2.5, 5.99, 10.29], [9.65, 7.94, 5.75]], "O": [[4.08, 2.11, 7.06], [2.07, 4.6, 1.72], [1.68, 9.51, 6.52], [5.71, 2.82, 1.09], [6.96, 1.5, 6.19], [7.76, 6.29, 6.18], [7.96, 3.77, 7.32], [2.51, 1.67, 2.4], [3.08, 7.09, 2.31], [0.6, 8.72, 8.97], [6.23, 9.97, 7.95], [0.62, 1.87, 6.77], [9.77, 5.34, 4.25], [4.61, 5.32, 5.17], [1.45, 7.11, 7.31], [3.82, 3.74, 9.26], [7.61, 9.65, 5.6], [8.31, 2.07, 0.32], [4.77, 10.13, 10.44], [8.46, 9.25, 2.62], [1.25, 4.34, 9.01], [7.97, 1.8, 3.75], [9.77, 5.75, 7.7], [6.84, 0.23, 1.41], [0.45, 2.39, 0.55], [0.03, 0.5, 9.48], [0.08, 7.71, 3.25], [0.41, 2.61, 3.87], [3.45, 8.29, 4.51], [2.68, 3.66, 4.4], [5.76, 8.22, 4.2], [4.64, 4.33, 2.87], [0.95, 4.39, 6.35], [8.11, 6.89, 3.6], [2.55, 1.22, 5.21], [3.3, 1.24, 9.32], [1.75, 6.37, 4.83], [5.98, 7.84, 9.61]], "Si": [[1.76, 8.61, 7.88], [4.31, 2.3, 8.66], [7.77, 8.03, 9.71], [5.77, 4.35, 1.71], [4.15, 1.27, 5.65], [2.8, 4.96, 8.92], [4.33, 3.91, 4.39], [8.97, 6.98, 7.07], [4.73, 8.61, 5.46], [7.2, 4.8, 6.31], [5.45, 9.98, 1.31], [6.72, 3.84, 8.42], [8.18, 5.16, 0.5], [9.64, 2.96, 10.36], [8.4, 10.23, 1.24], [9.65, 6.95, 4.33], [6.8, 2.62, 10.49], [3.25, 5.85, 1.2], [4.65, 5.88, 6.73], [6.53, 10.53, 6.48], [3.21, 10.3, 9.89], [2.65, 0.07, 2.26], [0.57, 0.73, 0.44], [10.24, 1.31, 7.95], [6.0, 7.02, 0.51], [1.79, 5.87, 6.35], [9.24, 9.69, 5.89], [6.84, 2.38, 4.79]]}}, "density": {"method": "The volume that VASP's r²SCAN+rVV10 gave after the learned potential's quench.", "known_error": "It was 4% from the measured density (root mean square) in 45 oxide glasses and dense films.", "g_per_cm3": 2.93}, "thermal_conductivity": {"method": "Calculated by the harmonic theory of Allen and Feldman, in r²SCAN+rVV10 without spin, by our plane-wave PAW DFT code. That relaxed the cell's atoms again at its volume, to 0.003 eV/Å, and found its force constants by perturbation theory, at 500 eV and Γ. They were interpolated to 4×4×4 wavevectors, with the long-ranged forces of the Born charges. A mode's diffusivity sums its couplings to the others by the heat flux, and we gave that sum's delta function a Gaussian's standard deviation of 1.6 meV, which is four spacings of the lower half of the modes. The modes have Bose–Einstein statistics, and the structure is frozen at every temperature. Anharmonicity, the long free paths of sound waves, any electrons' heat and a film's interfaces are left out.", "known_error": "It usually reads low, and it failed its check on films. For about 55 bulk oxide glasses at room temperature, it gave a median 0.8 of the measured value, and 0.65 to 1.1 for eight in ten. About a quarter of those were measured as diffusivities, which we multiplied by our own heat capacities. For 19 oxide and nitride films the median was 0.8 too, but that range was 0.5 to 1.6, and it predicted the changes between one laboratory's films no better than assuming none. In–Zn and In–Ga–Zn oxides read 0.45 to 0.75, and no oxide of Hf or Zr could be checked. Other temperatures are nearly unchecked, and the cold values can be much lower still, as Si₃N₄'s was at 100 K.", "cautions": ["Some of these results are doubtful; see the notes after them."], "at_300_k_w_per_m_k": 1.23, "along_x_y_and_z_at_300_k_w_per_m_k": [1.33, 1.16, 1.2], "by_temperature_w_per_m_k": {"100 K": 0.475, "150 K": 0.746, "200 K": 0.955, "250 K": 1.11, "300 K": 1.23, "400 K": 1.4, "500 K": 1.49, "600 K": 1.56}, "notes_on_the_results": {"cautions": ["In this cell, halving or doubling the Gaussian changes the value at 100 K by 11%."]}}, "dielectric_response": {"method": "Perturbation theory in r²SCAN+rVV10 by our DFT code, on a shifted 2×2×2 mesh, with the ions' part from the harmonic modes at Γ. One soft mode can dominate that part in a cell.", "known_error": "These weren't themselves checked against measurements. In 356 oxide cells both constants were a median 2% above those of a method in VASP, whose static constant erred by about 25% against measured oxides. That one was 1.6 to 1.8 times too high for five of nine films with much La or Zr, and only 0.4 to 0.6 of the four highest measured constants, those of Nb₂O₅, SrTa₂O₆, LaLuO₃ and a bismuth borate.", "electronic_dielectric_constant": 3.13, "static_dielectric_constant": 7.22, "mean_born_charges_e": {"Al": 2.83, "N": -2.21, "O": -1.89, "Si": 3.22}}, "run_times": ["r²SCAN+rVV10 relaxation, perturbation theory with a field and Allen–Feldman sums in our DFT code (104 atoms): 290 s on 16 vCPUs (AMD EPYC)."]}